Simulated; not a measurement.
{"formula": "C3H3CuN2", "space_group": "P2_1/c", "property": "electric field gradients and quadrupole couplings", "method": {"name": "r²SCAN+rVV10", "program": "dft", "known_error": "In our tests on 74 crystals, 83 quadrupole couplings of various elements lay typically 10% from the measured ones, and within 25% four times in five, though small ones can be far off."}, "notes": ["The gradients are for atoms at rest. Vzz is the tensor's principal value of largest size. A coupling is the size of eQVzz/h, for the isotope's tabulated quadrupole moment Q (Stone, IAEA, INDC(NDS)-0833, 2021). A site's number counts its element's sites in the structure's order.", "Our tests had no ²H, and no ¹⁴N in a molecule. Where water or a CH₃, NH₃ or NH₄ group turns, a measured coupling is an average, and can be far smaller.", "The remaining notes are on the crystal's structure and ground state.", "The gap in r²SCAN+rVV10 is typically 20 to 30% too narrow, by our tests."], "values": {"sites": {"Cu": {"Vzz_1e21_V_per_m2": 7.65, "asymmetry": 0.35, "Vzz_axis": "at 83° to its shortest bond (to N)", "isotope": "63Cu", "quadrupole_coupling_size_MHz": 40.7, "highest_NQR_line_MHz": 20.8}, "C1": {"Vzz_1e21_V_per_m2": -5.61, "asymmetry": 0.05}, "C2": {"Vzz_1e21_V_per_m2": 2.26, "asymmetry": 0.09}, "C3": {"Vzz_1e21_V_per_m2": -3.91, "asymmetry": 0.05}, "N1": {"Vzz_1e21_V_per_m2": -5.82, "asymmetry": 0.22, "isotope": "14N", "quadrupole_coupling_size_MHz": 2.88, "highest_NQR_line_MHz": 2.32}, "N2": {"Vzz_1e21_V_per_m2": -5.28, "asymmetry": 0.03, "isotope": "14N", "quadrupole_coupling_size_MHz": 2.61, "highest_NQR_line_MHz": 1.98}, "H1": {"Vzz_1e21_V_per_m2": 2.72, "asymmetry": 0.05, "isotope": "2H", "quadrupole_coupling_size_MHz": 0.188, "highest_NQR_line_MHz": 0.143}, "H2": {"Vzz_1e21_V_per_m2": 2.68, "asymmetry": 0.05, "isotope": "2H", "quadrupole_coupling_size_MHz": 0.185, "highest_NQR_line_MHz": 0.141}, "H3": {"Vzz_1e21_V_per_m2": 2.75, "asymmetry": 0.04, "isotope": "2H", "quadrupole_coupling_size_MHz": 0.19, "highest_NQR_line_MHz": 0.145}}}, "structure": {"cell": {"a": 8.327, "b": 7.955, "c": 7.504, "beta": 117.07}, "sites": [["Cu", "4e", 0.1137, 0.0614, 0.1542], ["C", "4e", 0.0126, 0.1417, 0.8457], ["C", "4e", 0.2914, 0.5557, 0.1773], ["C", "4e", 0.4799, 0.5506, 0.2277], ["N", "4e", 0.0604, 0.2461, 0.2808], ["N", "4e", 0.3686, 0.0475, 0.2309], ["H", "4e", 0.2277, 0.6655, 0.0845], ["H", "4e", 0.2239, 0.0577, 0.595], ["H", "4e", 0.2742, 0.5627, 0.313]], "relaxed_in": "r²SCAN+rVV10", "starting_structure": "a measured one from the Crystallography Open Database"}, "ground_state": {"method": "r²SCAN+rVV10", "program": "dft", "energy_above_hull_meV_per_atom": 269, "magnetic_order": "none"}, "notes_on_the_results": {"notes": ["By Löwdin's projections, Cu's d orbitals hold 9.63 electrons, and dxy + dx²−y² − (dxz + dyz)/2 − dz² is −0.01, with z along the axis of Vzz. These counts move charge from anions to cations, so they compare only between sites with like neighbours, and to about 0.03 electron. A positive imbalance makes Vzz more positive, but uneven p orbitals, which aren't counted, often outweigh it.", "The remaining notes are on the crystal's structure and ground state.", "Its volume ends 8% smaller than in the measured structure from which it began. The calculation leaves out thermal and zero-point expansion."]}, "run_times": {"this_property": ["r²SCAN+rVV10 single point with electric field gradients (36 atoms, 90 k-points): 19 s on 16 vCPUs (AMD EPYC).", "r²SCAN+rVV10 single point (36 atoms, 90 k-points): 30 s on 16 vCPUs (AMD EPYC).", "Together these used 13 vCPU-minutes."]}}